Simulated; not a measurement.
{"material": "amorphous Sb₃₄Ge₆Se₆₀", "nominal_atomic_percent": {"Ge": 6.0, "Sb": 34.0, "Se": 60.0}, "how_its_cells_were_made": "A learned potential (a NEP) cooled 6 melts of about 100 atoms (starting temperature 1200 K) at 0.7 K/ps, under 0.3 GPa, and another, PET-MAD, annealed them. VASP, in r²SCAN+rVV10 without spin, then relaxed each glass's atoms and volume at 0 K. The melts were cooled under a load, which was chosen to bring six trial glasses near their measured densities. So fast a quench leaves more disorder than a real glass has, and the composition may really crystallise or unmix.", "cell": "Number 4 of 5. One cell's values scatter about the glass's.", "atoms_in_the_cell": {"Ge": 6, "Sb": 34, "Se": 60}, "structure": {"method": "A learned potential's quench, last relaxed in r²SCAN+rVV10 by our DFT code.", "cubic_cell_side_angstrom": 14.517, "positions_angstrom": {"Ge": [[12.79, 12.54, 11.23], [8.59, 7.68, 1.22], [12.46, 1.87, 2.02], [10.56, 5.97, 13.37], [3.04, 6.91, 9.99], [8.1, 0.72, 9.04]], "Sb": [[13.47, 11.18, 3.81], [9.6, 1.33, 14.44], [11.9, 6.35, 6.45], [14.3, 4.7, 3.81], [14.32, 11.78, 14.35], [3.25, 6.7, 1.81], [0.75, 5.13, 8.07], [11.21, 14.3, 4.72], [4.82, 7.87, 4.06], [7.34, 6.75, 9.1], [8.85, 8.85, 6.76], [9.44, 10.32, 3.36], [1.2, 2.83, 13.94], [2.88, 2.27, 10.1], [11.0, 12.19, 8.29], [5.28, 13.02, 9.27], [5.36, 5.27, 11.83], [1.51, 10.64, 10.81], [10.08, 3.9, 8.8], [6.89, 10.63, 0.35], [12.01, 7.46, 2.46], [3.29, 10.33, 2.0], [1.99, 13.85, 7.06], [3.04, 13.91, 0.64], [6.56, 2.42, 5.64], [3.36, 10.05, 7.32], [8.5, 13.04, 12.3], [10.65, 8.78, 11.12], [13.49, 1.26, 12.73], [4.49, 3.23, 2.51], [14.25, 1.25, 7.81], [5.13, 13.9, 4.0], [6.44, 1.96, 12.09], [13.36, 5.86, 11.51]], "Se": [[13.76, 9.85, 1.59], [1.15, 9.83, 13.29], [13.33, 1.18, 4.12], [2.63, 9.0, 4.89], [7.63, 10.61, 12.34], [1.09, 11.42, 7.38], [8.6, 11.2, 5.78], [4.87, 5.09, 0.61], [12.75, 12.99, 6.37], [4.88, 12.11, 6.78], [9.57, 5.5, 0.95], [8.21, 12.9, 9.03], [14.51, 6.68, 6.12], [4.02, 10.66, 10.42], [2.77, 4.97, 3.75], [4.4, 11.12, 14.25], [11.93, 11.6, 13.21], [2.2, 12.62, 2.77], [12.64, 0.13, 0.43], [8.85, 1.71, 11.09], [3.24, 6.0, 7.81], [1.39, 2.99, 6.71], [3.17, 1.56, 12.59], [9.56, 1.7, 7.44], [10.1, 2.02, 2.4], [1.67, 1.48, 1.57], [5.81, 1.13, 8.62], [2.75, 5.06, 11.53], [5.37, 0.12, 1.51], [11.59, 4.07, 12.38], [4.1, 1.59, 5.06], [7.53, 0.24, 4.58], [6.64, 4.12, 3.66], [8.92, 6.92, 12.0], [0.26, 2.38, 10.16], [8.75, 13.46, 0.42], [13.44, 3.89, 1.3], [11.62, 14.17, 9.99], [8.53, 7.82, 3.63], [0.04, 7.0, 2.66], [12.85, 10.75, 9.67], [12.47, 7.45, 13.43], [6.33, 8.21, 7.14], [2.72, 14.07, 9.55], [8.98, 9.66, 9.3], [10.1, 9.34, 0.6], [0.32, 13.6, 11.96], [11.9, 6.97, 9.65], [11.53, 12.56, 2.76], [4.98, 7.81, 11.05], [6.47, 8.04, 0.23], [6.1, 4.49, 9.45], [5.56, 10.29, 3.26], [1.04, 8.19, 9.88], [6.02, 13.92, 12.31], [8.78, 5.46, 7.2], [12.27, 3.94, 7.36], [11.7, 9.28, 4.53], [11.53, 5.28, 4.08], [7.34, 2.7, 14.4]]}}, "density": {"method": "The volume that VASP's r²SCAN+rVV10 gave after the learned potential's quench.", "known_error": "It was about 4% under the measured density in 32 chalcogenide glasses and films.", "g_per_cm3": 5.06}, "thermal_conductivity": {"method": "Calculated by the harmonic theory of Allen and Feldman, in r²SCAN+rVV10 without spin, by our plane-wave PAW DFT code. That relaxed the cell's atoms again at its volume, to 0.003 eV/Å, and found its force constants by perturbation theory, at 300 eV and Γ. They were interpolated to 4×4×4 wavevectors, with the long-ranged forces of the Born charges. A mode's diffusivity sums its couplings to the others by the heat flux, and we gave that sum's delta function a Gaussian's standard deviation of 0.34 meV, which is four spacings of the lower half of the modes. The modes have Bose–Einstein statistics, and the structure is frozen at every temperature. Anharmonicity, the long free paths of sound waves, any electrons' heat and a film's interfaces are left out.", "known_error": "It usually reads low, and it failed its check on changes. For about 35 chalcogenide glasses and films at room temperature, it gave a median of about 0.75 of the measured value, and 0.6 to 1.15 for eight in ten. Most bulk selenides read about 0.7, as did Ge₂Sb₂Te₅, the best-measured film, while one laboratory's films and two Te-rich glasses mostly read high. It followed the changes among bulk Ge–Ga–Se glasses, but among like tellurides it did worse than assuming none. Other temperatures are unchecked, and many such glasses soften or crystallise below 600 K.", "at_300_k_w_per_m_k": 0.159, "along_x_y_and_z_at_300_k_w_per_m_k": [0.153, 0.155, 0.17], "by_temperature_w_per_m_k": {"100 K": 0.143, "150 K": 0.152, "200 K": 0.156, "250 K": 0.158, "300 K": 0.159, "400 K": 0.161, "500 K": 0.161, "600 K": 0.162}}, "dielectric_response": {"method": "Perturbation theory in r²SCAN+rVV10 by our DFT code, on one shifted k-point, with the ions' part from the harmonic modes at Γ. One soft mode can dominate that part in a cell.", "known_error": "These weren't checked against measurements, and defect levels in a quenched cell's gap can inflate them. In 99 chalcogenide cells the electronic constant was a median 6% above that of a method in VASP, and the static one 9%. In this cell, the program warned that the k-points may be too few for this response.", "electronic_dielectric_constant": 9.99, "static_dielectric_constant": 23.7, "mean_born_charges_e": {"Ge": 2.55, "Sb": 3.04, "Se": -1.98}}, "notes_on_the_results": {"remarks": ["One melt gave no relaxation. The relaxation stalled."]}, "run_times": ["r²SCAN+rVV10 relaxation, perturbation theory with a field and Allen–Feldman sums in our DFT code (100 atoms): 1,159 s on 16 vCPUs (AMD EPYC)."]}